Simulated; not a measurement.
{"material": "amorphous C₈₄H₁₁Si₅ at 2.723 g/cm³", "nominal_atomic_percent": {"C": 84.0, "H": 11.0, "Si": 5.0}, "how_its_cells_were_made": "Learned potentials (NEPs) cooled 6 melts of about 108 atoms (starting temperature 4000 K) at 35 to 560 K/ps, at the stated density. Of several coolings of each, the amorphous one of lowest energy was annealed by the learned potential PET-MAD. The amorphous ones were 6 from NEP89. VASP, in r²SCAN+rVV10 without spin, then relaxed each glass's atoms at 0 K. Springs hindered gas molecules from forming while it was hot. The density is an input. So fast a quench leaves far more dangling bonds than a real film has, and the composition may really crystallise or unmix.", "cell": "Number 6 of 6. One cell's values scatter about the glass's.", "atoms_in_the_cell": {"C": 91, "H": 12, "Si": 5}, "structure": {"method": "A learned potential's quench, last relaxed in r²SCAN+rVV10 by our DFT code.", "cubic_cell_side_angstrom": 9.124, "positions_angstrom": {"C": [[6.83, 5.91, 5.53], [4.37, 9.01, 0.69], [1.79, 4.97, 7.77], [7.66, 2.32, 6.89], [0.72, 2.24, 7.9], [2.62, 2.49, 6.52], [2.38, 6.07, 1.55], [0.98, 1.73, 3.41], [3.12, 3.36, 5.47], [0.03, 7.06, 3.43], [8.45, 2.16, 8.09], [0.94, 9.05, 2.28], [6.51, 2.95, 0.42], [2.4, 0.51, 1.93], [5.12, 3.72, 6.9], [8.56, 3.84, 3.64], [2.21, 4.76, 2.09], [8.74, 2.34, 1.49], [2.79, 7.41, 8.92], [3.4, 2.1, 7.61], [4.6, 8.53, 1.96], [4.41, 4.78, 3.22], [5.22, 0.22, 4.91], [2.27, 3.71, 4.38], [6.22, 4.46, 7.47], [1.05, 0.2, 3.81], [5.83, 7.95, 4.44], [0.28, 8.2, 4.46], [2.75, 1.53, 8.8], [7.41, 3.54, 4.67], [2.92, 7.76, 3.72], [4.88, 8.33, 8.51], [3.34, 8.47, 6.67], [0.57, 7.82, 8.02], [5.35, 2.32, 8.95], [6.29, 1.3, 5.16], [4.12, 0.83, 3.96], [1.52, 2.15, 9.02], [8.88, 8.3, 5.86], [3.56, 7.96, 7.94], [9.02, 1.2, 2.45], [4.45, 3.93, 5.67], [0.34, 5.16, 8.26], [6.9, 0.05, 7.2], [1.46, 7.45, 9.03], [0.33, 5.15, 0.7], [8.12, 4.97, 1.44], [7.2, 5.42, 6.85], [5.48, 8.95, 7.34], [3.51, 8.94, 2.89], [6.65, 7.26, 5.44], [4.99, 4.8, 4.61], [6.62, 4.22, 8.76], [1.89, 8.39, 4.61], [1.06, 6.61, 1.06], [4.67, 2.69, 7.84], [1.28, 4.15, 1.33], [6.42, 3.27, 2.0], [7.61, 6.7, 7.55], [0.3, 7.62, 2.01], [4.65, 8.99, 6.27], [7.49, 7.92, 6.48], [6.99, 5.33, 0.49], [5.55, 7.08, 8.93], [6.99, 6.73, 8.94], [5.95, 2.15, 2.9], [4.8, 6.29, 0.62], [2.09, 8.5, 6.05], [7.83, 2.14, 0.29], [1.24, 2.28, 6.61], [4.48, 2.0, 3.18], [5.44, 4.43, 2.16], [8.54, 4.66, 6.79], [1.12, 2.67, 1.23], [0.3, 2.55, 5.52], [5.64, 5.32, 1.19], [3.04, 4.1, 3.12], [2.05, 1.94, 2.33], [8.0, 3.55, 2.19], [3.37, 2.69, 2.5], [1.72, 5.49, 6.42], [0.81, 3.05, 4.2], [6.54, 4.9, 4.52], [8.23, 3.35, 6.01], [9.05, 6.5, 7.64], [3.16, 0.64, 0.65], [0.83, 8.42, 6.72], [3.41, 6.57, 0.8], [0.34, 5.77, 6.22], [6.95, 1.29, 6.41], [6.57, 2.3, 4.29]], "H": [[0.01, 6.19, 5.3], [8.96, 1.59, 5.27], [2.14, 3.95, 7.84], [5.03, 1.48, 0.4], [2.39, 7.15, 2.98], [3.27, 1.07, 4.6], [8.15, 0.81, 2.98], [2.54, 5.48, 8.36], [6.3, 1.19, 2.47], [3.72, 2.96, 1.5], [0.84, 6.34, 3.63], [2.54, 5.87, 5.84]], "Si": [[7.95, 0.34, 8.71], [4.4, 6.57, 4.06], [7.88, 5.63, 3.23], [6.1, 7.71, 2.63], [7.76, 7.92, 1.15]]}}, "density": {"method": "It's an input.", "g_per_cm3": 2.72}, "pressure": {"method": "The static pressure at that density, in r²SCAN+rVV10 by our DFT code.", "known_error": "It was within 1.5 GPa of VASP's in 19 films. It depends on the quench, and isn't a prediction of a deposited film's stress.", "gpa": 7.1}, "thermal_conductivity": {"method": "Calculated by the harmonic theory of Allen and Feldman, in r²SCAN+rVV10 without spin, by our plane-wave PAW DFT code. That relaxed the cell's atoms again at its volume, to 0.003 eV/Å, and found its force constants by perturbation theory, at 500 eV and the k-point (¼, ¼, ¼). They were interpolated to 4×4×4 wavevectors. The long-ranged forces of the Born charges are left out in this cell, where the filled and empty levels at that k-point, which may be a defect's, lie within 0.5 eV, and the levels there are smeared by 0.05 eV. A mode's diffusivity sums its couplings to the others by the heat flux, and we gave that sum's delta function a Gaussian's standard deviation of 2.7 meV, which is four spacings of the lower half of the modes. The modes have Bose–Einstein statistics, and the structure is frozen at every temperature. Anharmonicity, the long free paths of sound waves, any electrons' heat and a film's interfaces are left out.", "known_error": "It failed its check, and can read far too low. For 17 films of silicon nitride, silicon and carbon at room temperature, it gave a median 0.7 of the measured value, and 0.4 to 1.0 for eight in ten. It told them apart no better than one constant does. Hydrogenated silicon came out at a third of the measured value, and a bulk diamond-like carbon at under a tenth. Three carbon films read 0.8 to 1.5 at room temperature, and 0.4 to 0.9 at 100 K.", "cautions": ["Some of these results are doubtful; see the notes after them."], "at_300_k_w_per_m_k": 1.7, "along_x_y_and_z_at_300_k_w_per_m_k": [1.75, 1.34, 2.0], "by_temperature_w_per_m_k": {"100 K": 0.412, "150 K": 0.763, "200 K": 1.11, "250 K": 1.43, "300 K": 1.7, "400 K": 2.1, "500 K": 2.36, "600 K": 2.53}, "notes_on_the_results": {"cautions": ["In this cell, halving or doubling the Gaussian changes the value at 100 K by 30%."]}}, "run_times": ["r²SCAN+rVV10 relaxation, perturbation theory and Allen–Feldman sums in our DFT code (108 atoms): 315 s on 16 vCPUs (AMD EPYC)."]}